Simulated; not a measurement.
{"formula": "NdAlGe", "space_group": "I4_1md", "property": "the elastic constants, and the bulk, shear and Young's moduli, in a hybrid", "method": {"name": "small strains in a hybrid, starting from the crystal as relaxed in HSEsol", "program": "dft", "run_in": "HSEsol", "as_run": ["The DFT code strained the relaxed crystal in HSEsol. Its stresses are corrected for a coarse k-mesh by runs of r²SCAN. r²SCAN has next to no gap there, so a second coarse mesh checks that correction."], "in_general": "The crystal is strained slightly along each independent direction, in the hybrid that relaxed it and its own magnetic order. Each cell's atoms are relaxed on a coarse k-mesh, and r²SCAN's change of stress on a fine one corrects for that, except in a magnetic or correlated insulator, or where a strain nearly closes r²SCAN's gap. The moduli are Hill's means at 0 K. The DFT code relaxes the crystal and each strained cell's atoms, and gives the stresses. Our own scripts combine them and fit the constants.", "caveats": ["Those differ slightly, which adds to the error of any difference between the runs, and can by itself fail a check.", "Our PAW files hold the 4f electrons of Nd in the core, as those of a trivalent ion, so its 4f moments and levels are left out unless a method treats that shell by name."]}, "structure": {"cell": {"a": 4.22, "c": 14.562}, "sites": [["Nd", "4a", 0, 0, 0], ["Al", "4a", 0, 0, 0.4162], ["Ge", "4a", 0, 0, 0.5823]], "relaxed_in": "HSEsol", "starting_structure": "a calculated one from the Materials Project"}, "values": {"bulk_modulus_in_GPa": 89, "shear_modulus_in_GPa": 64, "Young's_modulus_in_GPa": 155}, "notes_on_the_results": {"notes": ["The DFT code strained the relaxed crystal in HSEsol. Its stresses are corrected for a coarse k-mesh by runs of r²SCAN. r²SCAN has next to no gap there, so a second coarse mesh checks that correction.", "Elastic constants in GPa (atoms relaxed under strains of about 2%, x along a and y in the plane of a and b): C₁₁ = 143, C₁₂ = 52.7, C₁₃ = 53.2, C₃₃ = 203, C₄₄ = 69.0, C₆₆ = 78.9.", "A polycrystal, by Hill's mean: bulk modulus 88.6 GPa, shear modulus 64.0 GPa, Young's modulus 155 GPa, Poisson's ratio 0.21.", "With 243 k-points on the coarse mesh in place of 147, the bulk and shear moduli are 88.5 and 64.2 GPa, and single strains' stiffnesses move by up to 2%.", "Held at HSEsol's lattice and not its own, and with its atoms relaxed, r²SCAN gives a bulk modulus of 93.9 GPa and a shear modulus of 64.2 GPa."], "on_the_method": {"caveats": ["With 243 k-points on the coarse mesh in place of 147, the bulk and shear moduli are 88.5 and 64.2 GPa, and single strains' stiffnesses move by up to 2%."]}}, "run_times": {"this_calculation": ["r²SCAN relaxation in a fixed cell for the elastic constants, 5 runs (6 atoms, 16×16×16 k-mesh): from 57 s (3 steps) to 3.0 min (5 steps) on 16 vCPUs (AMD EPYC), summing to 7.7 min.", "HSEsol relaxation in a fixed cell for the elastic constants, 4 runs (6 atoms, 147 k-points): from 3.5 min (3 steps) to 19 min (6 steps) on 16 vCPUs (Intel Xeon), summing to 39 min.", "r²SCAN single point for the elastic constants, 8 runs (6 atoms): from 8 s (147 k-points) to 11 s (243 k-points) on 4 vCPUs (AMD EPYC), summing to 76 s.", "r²SCAN single point for the elastic constants, 4 runs (6 atoms, 16×16×16 k-mesh): 18 to 37 s each on 16 vCPUs (AMD EPYC), summing to 1.8 min.", "HSEsol single point for the elastic constants, 4 runs (6 atoms, 243 k-points): 1.7 to 3.7 min each on 16 vCPUs, summing to 9.4 min.", "Together these used 16 vCPU-hours."]}}